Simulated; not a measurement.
{"formula": "Fe4GeAs3", "space_group": "Pm", "property": "electric field gradients and quadrupole couplings", "method": {"name": "r²SCAN", "program": "dft", "known_error": "In our tests on 74 crystals, none a known magnet or with a U, 83 quadrupole couplings lay typically 10% from the measured ones, but small ones can be far off, and in four salts with nearly degenerate d orbitals Fe's Mössbauer splittings were mostly 1.6 to 3 times too large."}, "notes": ["The gradients are for atoms at rest. Vzz is the tensor's principal value of largest size. A coupling is the size of eQVzz/h, for the isotope's tabulated quadrupole moment Q (Stone, IAEA, INDC(NDS)-0833, 2021). A site's number counts its element's sites in the structure's order.", "The gradients are those of the magnetic state, whose order, uneven filling of the orbitals or slight distortion can give a site a gradient or an asymmetry that the structure's symmetry forbids. Where it makes a site's atoms differ, the largest is given. An NQR line leaves out the hyperfine field of that order, which would split it.", "The remaining notes are on the crystal's structure and ground state.", "r²SCAN puts the magnetic metals Cr, Fe and Co too low in energy beside many of their compounds, so one that has been made can seem unstable, most of all where that element is among its competing phases.", "r²SCAN can give a metal moments that are too large, or that the real one lacks, and can choose the wrong order."], "caution": "Some of these results are doubtful; see the notes after them.", "structure": {"cell": {"a": 5.494, "b": 3.378, "c": 6.017, "beta": 90.03}, "sites": [["Fe", "1a", 0, 0, 0], ["Fe", "1a", 0.4928, 0, 0.8922], ["Fe", "1b", 0.0066, 0.5, 0.386], ["Fe", "1b", 0.5043, 0.5, 0.4933], ["Ge", "1a", 0.8047, 0, 0.6169], ["As", "1a", 0.2989, 0, 0.2772], ["As", "1b", 0.1946, 0.5, 0.7658], ["As", "1b", 0.7055, 0.5, 0.1124]], "relaxed_in": "r²SCAN", "starting_structure": "a calculated one, made by putting other elements into a structure from the Materials Project or the Crystallography Open Database and relaxing it with the learned potential PET-OMat"}, "values": {"sites": {"Fe1": {"Vzz_1e21_V_per_m2": -5.38, "asymmetry": 0.14}, "Fe2": {"Vzz_1e21_V_per_m2": -4.21, "asymmetry": 0.24}, "Fe3": {"Vzz_1e21_V_per_m2": -3.81, "asymmetry": 0.16}, "Fe4": {"Vzz_1e21_V_per_m2": -4.06, "asymmetry": 0.29}, "Ge": {"Vzz_1e21_V_per_m2": -7.37, "asymmetry": 0.31, "isotope": "73Ge", "quadrupole_coupling_size_MHz": 34.9, "highest_NQR_line_MHz": 5.78}, "As1": {"Vzz_1e21_V_per_m2": 9.51, "asymmetry": 0.77, "Vzz_axis": "at 86° to its shortest bond (to Fe)", "isotope": "75As", "quadrupole_coupling_size_MHz": 71.5, "highest_NQR_line_MHz": 39.1}, "As2": {"Vzz_1e21_V_per_m2": -7.46, "asymmetry": 0.14, "Vzz_axis": "at 13° to its shortest bond (to Fe)", "isotope": "75As", "quadrupole_coupling_size_MHz": 56.1, "highest_NQR_line_MHz": 28.1}, "As3": {"Vzz_1e21_V_per_m2": 8.48, "asymmetry": 0.9, "Vzz_axis": "at 88° to its shortest bond (to Fe)", "isotope": "75As", "quadrupole_coupling_size_MHz": 63.8, "highest_NQR_line_MHz": 36.0}}}, "ground_state": {"method": "r²SCAN", "program": "dft", "energy_above_hull_meV_per_atom": 59, "magnetic_order": "antiferromagnetic"}, "notes_on_the_results": {"notes": ["By Löwdin's projections, As1's p orbital along the axis of Vzz holds 1.17 electrons, and the two across it 1.28 each on average; As2's p orbital along the axis of Vzz holds 1.30 electrons, and the two across it 1.20 each on average; As3's p orbital along the axis of Vzz holds 1.17 electrons, and the two across it 1.26 each on average. These counts move charge from anions to cations, so they compare only between sites with like neighbours, and to about 0.03 electron. In our tests an imbalance of under 0.2 electron followed the gradient poorly.", "At Fe1, Fe2, Fe3, Fe4 and Ge, a coarser mesh of k-points may change the gradient by up to a quarter, or by 0.04 × 10²¹ V/m² where it is small.", "Where the asymmetry is near 1, Vzz's sign and axis say little."]}, "run_times": {"this_property": ["r²SCAN single point with electric field gradients, 2 runs (16 atoms, spin-polarised): 88 s (400 k-points) and 2.7 min (832 k-points) on 16 vCPUs (AMD EPYC).", "r²SCAN single point (16 atoms, 396 k-points, spin-polarised): 3.0 min on 16 vCPUs (Intel Xeon).", "Together these used 1.9 vCPU-hours."]}}